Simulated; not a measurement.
{"property": "capture of carriers at a defect's level", "host": "wurtzite ZnO", "formula": "ZnO", "space_group": "P6_3mc", "defect": "Li on a site of Zn next to N on a site of O", "symbol": "Li_Zn–N_O", "level": "(+1/0)", "method": "Every value is calculated by DFT, and not measured, in a plane-wave PAW program. The cell has 140 sites, on r²SCAN's lattice. Each charge's start came from a search of many sites, shapes and spins in r²SCAN and HSE06, on an earlier build. HSE06 relaxed those starts. To find two states that a downhill path joins, one charge's structure is then given the other charge and relaxed. There is no spin–orbit coupling, dispersion term, vibrational entropy or narrowing of the gap by vibrations.", "no_result_in_HSE06": "When the lowest Li_Zn–N_O(+1) was given an electron, a carrier stayed spread over the cell as it relaxed. When the lowest Li_Zn–N_O(0) was given a hole, a carrier stayed spread over the cell as it relaxed. No two localised states with their level in the gap were obtained. So it has no curves, which doesn't show that the real defect lacks this level.", "run_times": ["HSE06 relaxation and search for lower electronic states in the DFT code, 4 runs (140 atoms): 26 to 46 s each on one H100."]}